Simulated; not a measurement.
{"formula": "C15H10BrFO3S", "space_group": "P-1", "property": "effective masses", "method": {"name": "r²SCAN+rVV10 without spin–orbit coupling or phonons, as the bare bands' conductivity masses, averaged over each edge's carriers at 300 K", "program": "The DFT code and BoltzTraP2 26.3.1"}, "notes": ["A carrier's mass is the harmonic mean over directions.", "The distance to the next band is the least at one k-point, among the states within 0.1 eV of the edge.", "A density-of-states mass gives the effective density of states at 300 K, and can lie under the conductivity mass where a band isn't parabolic.", "Values are capped at 50 mₑ. A heavier mass is only rough, and the interpolation's noise can make it far too light.", "Coordinates of k are in the reciprocal axes of the conventional cell.", "The remaining notes are on the crystal's structure and ground state.", "In a crystal of molecules, the gap in r²SCAN+rVV10 was typically 35 to 45% narrower than by G₀W₀ in our tests."], "values": {"electron_mass_mₑ": 6.9, "electron_masses_by_direction_mₑ": {"at 17° from b": 3.8, "at 10° from a": 7.5, "at 9° from the normal to the ab plane": 27}, "electron_density_of_states_mass_mₑ": 6.1, "effective_density_of_conduction_states_at_300_K_per_cm3": 3.8e+20, "conduction_bottom_at": "zone-boundary point k = (0.5, 0.5, 0)", "distance_to_the_next_conduction_band_eV": 0.05, "hole_mass_mₑ": 4.5, "hole_masses_by_direction_mₑ": {"along a": 1.6, "at 17° from the normal to the ac plane": "over 50", "normal to the ab plane": "over 50"}, "hole_density_of_states_mass_mₑ": 6.4, "effective_density_of_valence_states_at_300_K_per_cm3": 4.1e+20, "valence_top_at": "zone-boundary point k = (0.5, 0, 0)", "distance_to_the_next_valence_band_eV": 0.12}, "structure": {"cell": {"a": 7.402, "b": 8.865, "c": 11.389, "alpha": 70.3, "beta": 78.04, "gamma": 68.85}, "sites": [["C", "2i", 0.0911, 0.3364, 0.394], ["C", "2i", 0.1178, 0.1794, 0.9345], ["C", "2i", 0.1177, 0.3842, 0.2641], ["C", "2i", 0.1245, 0.1313, 0.8291], ["C", "2i", 0.1966, 0.3644, 0.4672], ["C", "2i", 0.2193, 0.0577, 0.0311], ["C", "2i", 0.2326, 0.9673, 0.8248], ["C", "2i", 0.2574, 0.4633, 0.2051], ["C", "2i", 0.3275, 0.8927, 0.0282], ["C", "2i", 0.3319, 0.9278, 0.2157], ["C", "2i", 0.3314, 0.4477, 0.4075], ["C", "2i", 0.3444, 0.923, 0.3443], ["C", "2i", 0.3364, 0.8452, 0.9216], ["C", "2i", 0.3621, 0.4956, 0.2774], ["C", "2i", 0.4003, 0.811, 0.1497], ["H", "2i", 0.0363, 0.3055, 0.9409], ["H", "2i", 0.0313, 0.3585, 0.2119], ["H", "2i", 0.0439, 0.2208, 0.7515], ["H", "2i", 0.1729, 0.3242, 0.5683], ["H", "2i", 0.1976, 0.9551, 0.3924], ["H", "2i", 0.2853, 0.4981, 0.1038], ["H", "2i", 0.4096, 1.0163, 0.3431], ["H", "2i", 0.4125, 0.474, 0.4626], ["H", "2i", 0.4157, 0.7186, 0.9157], ["H", "2i", 0.4313, 0.7987, 0.3955], ["O", "2i", 0.2241, 0.0783, 0.1439], ["O", "2i", 0.3507, 0.4185, 0.6986], ["O", "2i", 0.365, 0.4563, 0.9038], ["S", "2i", 0.463, 0.4002, 0.7951], ["Br", "2i", 0.2328, 0.9064, 0.6796], ["F", "2i", 0.0433, 0.7404, 0.5478]], "relaxed_in": "r²SCAN+rVV10", "starting_structure": "a measured one from the Crystallography Open Database"}, "ground_state": {"method": "r²SCAN+rVV10", "program": "dft", "energy_above_hull_meV_per_atom": 278, "magnetic_order": "none"}, "notes_on_the_results": {"notes": ["Holes, whose edge lies at the zone-boundary point k = (0.5, 0, 0): 1.57 mₑ along a, 51 at 17° from the normal to the ac plane and 160 normal to the ab plane, with a harmonic mean of 4.54. Their density-of-states mass, with all bands and valleys, is 6.39 mₑ. At the edge's own wavevector, the next band lies 0.22 eV lower. Among the states within 0.1 eV of the edge, that vertical distance falls to about 0.12 eV.", "The remaining notes are on the crystal's structure and ground state.", "Its volume ends 5% smaller than in the measured structure from which it began. The calculation leaves out thermal and zero-point expansion."], "on_the_method": {"known_error": "We have no test on crystals of molecules or on bands as narrow as its electrons' and holes', whose masses depend strongly on the functional, and whose real carriers often hop as small polarons."}}, "run_times": {"this_property": ["r²SCAN+rVV10 single point with band energies, 4 runs (62 atoms, 18 k-points): from 34 s (bands at 290 k-points) to 1.9 min (bands at 320 k-points) on 16 vCPUs, summing to 5.0 min.", "BoltzTraP2, band interpolation and Boltzmann transport (62 atoms, 9 bands, 296 irreducible k-points): 5 s on 4 vCPUs (AMD EPYC).", "Together these used 81 vCPU-minutes."]}}